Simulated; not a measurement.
{"formula": "SrCa3Ni", "space_group": "P-1", "property": "orbital make-up of the electronic states", "method": {"name": "r²SCAN+rVV10, with Löwdin's projections of the states", "program": "our DFT code", "known_error": "In our tests on 61 crystals, our DFT code and VASP agreed within 0.05 eV on a centre and 1 point on a share nine times in ten, but another choice of orbitals often changes a share by 10 to 60% of itself, and typically moves a centre by 0.1 eV, or by 0.3 for an early metal's d and 0.7 for a metal's p."}, "notes": ["Our DFT code projects the states on free atoms' orbitals, made orthogonal by Löwdin's method, and our own script averages over energy, so counts and shares are approximate.", "A shell's centre is the mean energy of the middle 80% of its filled states, over all its element's atoms, and its marks are the means around their 10% and 90% points. Its count includes its share of the bonds, so a formally empty shell has one too.", "Energies are from the Fermi level, and states are counted down to −12 eV. A shell may have gaps between its marks, so its centre is a mean and needn't be a level. Weight in a distant band can pull a mark far out, and the centre too.", "Densities of states are of both spins, and are converged to about 5%, except beside narrow peaks and in dips. Those at the Fermi level are averaged over about 0.1 eV, so beside a steep edge they take in its tail.", "The rest of the states lies in shells that aren't named, such as most elements' outer s, or in no orbital, as between the atoms. Most metals' empty p shells aren't projected on, so their neighbours' counts and shares take in part of that weight.", "The empty d shells of Sr and Ca are projected on for the shares, and not for the counts.", "The d shells of Sr and Ca are wide enough to take in part of the neighbours' states, so their weight at the Fermi level can be too high."], "caution": "The crystal's structure or ground state is in some doubt; see the notes after the results.", "structure": {"cell": {"a": 6.704, "b": 7.147, "c": 7.811, "alpha": 100.65, "beta": 101.85, "gamma": 93.67}, "sites": [["Sr", "2i", 0.231, 0.0982, 0.3646], ["Ca", "2i", 0.2126, 0.5772, 0.1785], ["Ca", "2i", 0.2475, 0.6247, 0.7001], ["Ca", "2i", 0.3079, 0.1482, 0.8919], ["Ni", "2i", 0.0484, 0.8446, 0.9652]], "relaxed_in": "r²SCAN+rVV10", "starting_structure": "a calculated one from the Alexandria database"}, "values": {"filled_shells": {"Ni 3d": {"electrons_per_atom": 9.2, "centre_eV": -1.51, "lower_mark_eV": -2.1, "upper_mark_eV": -0.8}}, "states_at_the_fermi_level_per_eV_per_atom": 0.76, "mean_states_per_eV_per_atom_in_ranges_from_the_fermi_level": {"−1.5 to 0 eV": 1.2, "−0.3 to 0 eV": 0.74, "0 to 0.3 eV": 0.81, "0 to 1.5 eV": 1.19}, "shares_at_the_fermi_level_percent": {"Ca 3d": 41, "Sr 4d": 19, "Ni 3d": 10, "the rest": 30}, "states_at_the_fermi_level_per_eV_per_atom_of_its_element": {"Sr 4d": 0.73, "Ca 3d": 0.52, "Ni 3d": 0.37}}, "ground_state": {"method": "r²SCAN+rVV10", "program": "our DFT code", "energy_above_hull_meV_per_atom": 43, "magnetic_order": "ferromagnetic", "kind_of_order_is_decided_in_this_method": false}, "notes_on_the_results": {"notes": ["Within 1.5 eV of the Fermi level the density of states, per eV and atom and averaged over about 0.1 eV, is highest (2.47) at −1.35 eV. It stays above half of that from −1.83 to −0.88 eV, which reaches beyond those 1.5 eV. Within 1.5 eV of the Fermi level it is lowest (0.69) at −0.40 eV.", "The remaining notes are on the crystal's structure and ground state.", "The magnetic order is undecided, since the lowest states are too close to rank with confidence. DFT often gives a metal weak moments that the real one lacks, so this one's may not be real."]}, "run_times": {"this_property": ["Our DFT code, r²SCAN+rVV10 single point with density of states, 2 runs (10 atoms, 150 k-points, 900-point k-mesh for the density of states, spin-polarised): 3.3 to 4.3 min each on 16 vCPUs (AMD EPYC).", "Of these, the runs added for the analysis of the shells (methods run: r²SCAN+rVV10) used 69 vCPU-minutes.", "Of these, the runs added for the analysis of the Fermi level (methods run: r²SCAN+rVV10) used 53 vCPU-minutes.", "A calculation may also rest on runs that weren't added for it."]}}